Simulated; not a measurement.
{"formula": "La4Mn3Sb8", "space_group": "I-42m", "property": "Mössbauer parameters", "of": {"nucleus": "121Sb"}, "method": {"name": "r²SCAN+rVV10", "program": "dft", "known_error": "In our tests its isomer shifts missed 16 measured ones by 0.5 mm/s on average, and its quadrupole couplings missed 83 measured ones of various elements, three of them Sb's, by 10% in the median."}, "notes": ["The parameters are for atoms at rest. Velocities are for the γ ray of 37.13 keV. The coupling is eQVzz, for the ground level's tabulated quadrupole moment Q of −543 mb (Stone, IAEA, INDC(NDS)-0833, 2021). A site's number counts its element's sites in the structure's order.", "The hyperfine field rests on the calculated magnetic order, leaves out its orbital and dipolar parts, and isn't given as a value. At Sb in Pd₂MnSb it was 15% too large (Phys. Rev. C 13, OSTI 7362589).", "The isomer shift is against InSb, from the density at the nucleus by a straight line that is fitted to the measured shifts of 16 sites. In our tests that line put InSb itself at +0.47 mm/s, and not at zero. How well it ranks similar crystals hasn't been tested.", "Spin–orbit coupling is left out, which can move the gradients at and beside Sb. In our tests it moved some heavy elements' by next to nothing, and Bi's in Bi₂Se₃ by over half.", "The gradients are those of the magnetic state, whose order, uneven filling of the orbitals or slight distortion can give a site a gradient or an asymmetry that the structure's symmetry forbids.", "The remaining notes are on the crystal's structure and ground state.", "r²SCAN+rVV10 can give a metal moments that are too large, or that the real one lacks, and can choose the wrong order."], "caution": "The crystal's structure or ground state is in some doubt; see the notes after the results.", "structure": {"cell": {"a": 6.215, "c": 21.615}, "sites": [["La", "8i", 0.2491, 0.2491, 0.1338], ["Mn", "2a", 0, 0, 0], ["Mn", "4c", 0, 0.5, 0], ["Sb", "4d", 0, 0.5, 0.25], ["Sb", "4e", 0, 0, 0.2502], ["Sb", "8i", 0.2495, 0.2495, 0.4243]], "relaxed_in": "r²SCAN+rVV10", "starting_structure": "a calculated one from the Alexandria database"}, "values": {"sites": {"Sb1": {"isomer_shift_mm_per_s": -0.91, "quadrupole_coupling_mm_per_s": 16.04, "Vzz_1e21_V_per_m2": -36.6, "asymmetry": 0, "Vzz_axis": "along c", "contact_hyperfine_field_T": null}, "Sb2": {"isomer_shift_mm_per_s": -0.86, "quadrupole_coupling_mm_per_s": 16.21, "Vzz_1e21_V_per_m2": -37.0, "asymmetry": 0.02, "Vzz_axis": "along c", "contact_hyperfine_field_T": null}, "Sb3": {"isomer_shift_mm_per_s": 1.33, "quadrupole_coupling_mm_per_s": 1.53, "Vzz_1e21_V_per_m2": -3.5, "asymmetry": 0.43, "Vzz_axis": "at 60° to its shortest bond (to Mn)", "contact_hyperfine_field_T": null}}, "mean_isomer_shift_mm_per_s": 0.22}, "ground_state": {"method": "r²SCAN+rVV10", "program": "dft", "energy_above_hull_meV_per_atom": 0, "magnetic_order": "ferrimagnetic", "kind_of_order_is_decided_in_this_method": false}, "notes_on_the_results": {"notes": ["At Sb1 the calculation gives a contact hyperfine field of −9.1 T, counted as positive along the crystal's net spin moment.", "At Sb2 the calculation gives a contact hyperfine field of +8.8 T, counted as positive along the crystal's net spin moment.", "At Sb3 the calculation gives a contact hyperfine field of +3.0 T, counted as positive along the crystal's net spin moment.", "By Löwdin's projections, Sb1's valence shell holds 1.64 s and 3.39 p electrons, of which the p orbital along the axis of Vzz holds 1.37 electrons, and the two across it 1.01 each on average; Sb2's valence shell holds 1.64 s and 3.41 p electrons, of which the p orbital along the axis of Vzz holds 1.38 electrons, and the two across it 1.02 each on average; Sb3's valence shell holds 1.61 s and 4.07 p electrons, of which the p orbital along the axis of Vzz holds 1.36 electrons, and the two across it 1.35 each on average. These counts move charge from anions to cations, so they compare only between sites with like neighbours, and to about 0.03 electron. In our tests such counts followed large changes of a gradient, but not always those of about 10%. In a few test crystals an s electron was worth about −19 mm/s of shift, and a p electron +1.", "The remaining notes are on the crystal's structure and ground state.", "The magnetic order is undecided, since the lowest states are too close to rank with confidence."]}, "run_times": {"this_property": ["r²SCAN+rVV10 single point with electric field gradients, 2 runs (15 atoms, spin-polarised): 89 s (243 k-points) and 2.4 min (512 k-points) on 16 vCPUs (Intel Xeon).", "r²SCAN+rVV10 single point (15 atoms, 256 k-points, spin-polarised): 2.2 min on 16 vCPUs (Intel Xeon).", "Together these used 98 vCPU-minutes."]}}